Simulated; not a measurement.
{"formula": "Y5CoGa2", "space_group": "Pbam", "property": "relaxed structure and formation energy", "method": {"name": "r²SCAN", "program": "dft", "known_error": "On magnetic metals in our tests, it missed measured formation enthalpies by 0.08 eV per atom and volumes by 2% on average. Its competing phases and elements may have used any of our builds. Put on one zero, their energies agreed within 0.13 meV per atom in nine of ten, but about one magnetic run in fifty ended in another state."}, "notes": ["A learned potential took the relaxation's first steps, and DFT finished it. No distortion of lower symmetry was looked for, except any that an order of spins or orbitals brings, so the crystal may be unstable against one.", "The hull is built from a list of measured and predicted phases of these elements, in the same method. Most of those were relaxed by a learned potential and then loosely by DFT, which in a few left the potential's cell as it was.", "In our tests the cohesive energies of 22 transition metals missed by 0.4 eV per atom on average, and a compound carries its elements' errors in proportion.", "The states at the Fermi level are averaged over about 0.1 eV.", "A label such as Y1 counts that element's sites, in the structure's order.", "The formation energy is relative to hcp Y (ferromagnetic in r²SCAN, unlike the real metal; the moments lower that metal by about 40 meV per Y atom), ferromagnetic fcc Co (lower in r²SCAN than its usual form) and α-Ga.", "Our list of phases has no other structure of this formula, so none was compared.", "r²SCAN puts the magnetic metals Cr, Fe and Co too low in energy beside many of their compounds, so one that has been made can seem unstable, most of all where that element is among its competing phases. In our tests, the formation energies of CoSb, Co₂P, Zr₂Co, HfCo₂, FeGe, FeSi and Cr₃Si lay about 0.1 to 0.2 eV per atom above measured ones, but those of Pt's alloys with Cr or Fe (CrPt₃, FePt, FePt₃ and Fe₃Pt) lay about as far below.", "r²SCAN can give a metal moments that are too large, or that the real one lacks, and can choose the wrong order."], "caution": "Some of these results are doubtful; see the notes after them.", "structure": {"cell": {"a": 6.871, "b": 12.213, "c": 4.696}, "sites": [["Y", "2a", 0, 0, 0], ["Y", "4g", 0.1328, 0.2879, 0], ["Y", "4h", 0.1795, 0.586, 0.5], ["Co", "2c", 0, 0.5, 0], ["Ga", "4h", 0.1009, 0.8404, 0.5]], "relaxed_in": "r²SCAN", "before_relaxation": {"source": "a guess, made by putting other elements into a known structure and scaling its cell", "space_group": "Pbam", "cell": {"a": 7.71, "b": 11.304, "c": 4.529}, "sites": [["Y", "2a", 0, 0, 0], ["Y", "4g", 0.1345, 0.3016, 0], ["Y", "4h", 0.1841, 0.574, 0.5], ["Co", "2c", 0, 0.5, 0], ["Ga", "4h", 0.0778, 0.8356, 0.5]]}}, "values": {"formation_energy_eV_per_atom": -0.393, "energy_above_hull_meV_per_atom": 49, "cohesive_energy_eV_per_atom": 4.27, "band_gap_eV": 0.0, "states_at_fermi_level_per_eV_per_atom": 0.5, "unenhanced_sommerfeld_coefficient_mJ_per_K2_per_mol_of_atoms": 1.19, "density_g_per_cm3": 5.42, "volume_Å3_per_atom": 24.63, "magnetic_order": "antiferromagnetic", "kind_of_order_is_decided_in_this_method": false, "net_moment_μB_per_formula_unit": 0.0, "dimensions_of_bonding": 3, "is_polar": false, "nearest_neighbours_Å": {"Y–Co": 2.75, "Y–Ga": 3.03}, "neighbours": {"Y1": "4 Ga at 3.13 Å, 8 Y (4 at 3.39, 2 at 3.62 and 2 at 3.63 Å) and 2 Co at 3.44 Å", "Y2": "1 Co at 2.75 Å, 4 Ga (2 at 3.04 and 2 at 3.25 Å) and 8 Y at 3.53 to 3.64 Å", "Y3": "2 Co at 2.85 Å, 3 Ga (1 at 3.03, 1 at 3.15 and 1 at 3.36 Å) and 7 Y at 3.24 to 3.64 Å", "Co": "8 Y (2 at 2.75, 4 at 2.85 and 2 at 3.44 Å) [distorted cube]", "Ga": "9 Y at 3.03 to 3.36 Å"}, "lowest_mixture_of_other_formulas": [{"formula": "Y8CoGa3", "space_group": "P6_3mc", "share_of_atoms": 0.6, "formation_energy_eV_per_atom": -0.436, "structure_is_by_analogy": true}, {"formula": "Y3Ga2", "space_group": "I4/mcm", "share_of_atoms": 0.25, "formation_energy_eV_per_atom": -0.653, "structure_is_from": "the Materials Project"}, {"formula": "YCo", "space_group": "R-3m", "share_of_atoms": 0.15, "formation_energy_eV_per_atom": -0.116, "structure_is_from": "the Materials Project"}], "energy_above_that_mixture_meV_per_atom": 49}, "notes_on_the_results": {"notes": ["The magnetic order is undecided, since the lowest states are too close to rank with confidence."]}, "run_times": {"relaxation_and_ground_state": ["The learned potential PET-OMat, first guess at the structure, which DFT may not use (16 atoms): 11 s on 4 vCPUs (AMD EPYC).", "r²SCAN single point, 2 runs (16 atoms): 25 s (126 k-points, light settings) and 42 s (30 k-points, spin-polarised) on 4 vCPUs (Intel Xeon).", "r²SCAN single point, 23 runs (spin-polarised): from 16 s (16 atoms, 144 k-points, light settings) to 87 s (32 atoms, 126 k-points) on 16 vCPUs, summing to 14 min.", "r²SCAN relaxation, 2 runs (16 atoms, 96 k-points, spin-polarised): 24 s (2 steps) and 60 s (8 steps) on 16 vCPUs.", "r²SCAN single point with band energies (32 atoms, 126 k-points, bands at 81 k-points, spin-polarised): 3.0 min on 16 vCPUs (AMD EPYC).", "Together these used 5.0 vCPU-hours."]}}